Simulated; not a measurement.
{"formula": "BeCdSi2P4", "space_group": "I-4", "property": "point defect", "of": {"defect": "Be vacancy"}, "method": {"name": "HSE06 supercell at one k-point, with the atoms held where r²SCAN left them after a search in PBEsol, and corrected for its size", "program": "VASP 6.6.1, with our DFT code for the band gap and the permittivities, and pydefect 0.10.1 for the correction"}, "notes": ["Charges from +2 to −2 were calculated, in a supercell of 48 atoms whose images lie 10.0 Å apart. There, at one mean-value k-point, away from Γ, VASP relaxed 23 defect structures with PBEsol, and then, with r²SCAN, the best at each charge that the defect held. A relaxation stops, often at its first step in the second functional, once it is predicted to gain under 4 meV more in the first or 8 meV in the second, and that gain is counted. One that runs out of steps may have up to 50 meV left. The size correction (after Kumagai and Oba) uses a static permittivity of 11.1 to 11.3 by axis.", "At a charge of 0 or above, the vacancy's holes can bond the anions around it in many ways. So further starting structures brought those anions together, or moved one towards the empty site. The most promising new structures, if any, were also relaxed in r²SCAN, and count where it finds them clearly lower. A still lower one isn't ruled out.", "The remaining notes are on the crystal's structure and ground state.", "The gap in r²SCAN is typically 20 to 30% too narrow, by our tests."], "caution": "Some of these results are doubtful; see the notes after them.", "values": {"host_band_gap_eV": 2.06, "stable_charges": [2, 1, -1, -2], "further_charges_may_be_stable": true, "transition_levels": [{"charges": "+2/+1", "above_valence_band_eV": 0.43, "below_conduction_band_eV": 1.63}, {"charges": "+1/-1", "above_valence_band_eV": null, "below_conduction_band_eV": null}, {"charges": "-1/-2", "above_valence_band_eV": null, "below_conduction_band_eV": null}]}, "structure": {"cell": {"a": 5.376, "c": 10.466}, "sites": [["Be", "2a", 0, 0, 0], ["Cd", "2c", 0, 0.5, 0.25], ["Si", "2b", 0, 0, 0.5], ["Si", "2d", 0, 0.5, 0.75], ["P", "8g", 0.2257, 0.2668, 0.8856]], "relaxed_in": "r²SCAN", "starting_structure": "a calculated one from the Open Quantum Materials Database"}, "ground_state": {"method": "r²SCAN", "program": "our DFT code", "energy_above_hull_meV_per_atom": 48, "magnetic_order": "none"}, "notes_on_the_results": {"notes": ["VASP then ran HSE06 on five of the defect's structures and on the perfect cell, with the atoms held. Those are the states that were stable in r²SCAN or might become so, and the hybrid hasn't tested any other charge. The valence-band top is the perfect cell's highest level, moved by r²SCAN's step from its k-point to the true top, and the gap of 2.1 eV is HSE06's by our DFT code.", "A carrier is widely spread in the hybrid. In so small a cell its exchange with itself and the size correction then make its level too deep, so that isn't settled. In our tests such acceptors came out 0.15 to 0.35 eV deeper than measured.", "As the Fermi level rises through the gap, the defect's charge goes from +2 to +1, then −1, then −2. (+2/+1) lies 0.43 eV above the valence-band top and 1.63 eV below the conduction-band bottom. (+1/−1) isn't settled, and came out 0.47 eV above the valence-band top and 1.59 eV below the conduction-band bottom. It takes more than one electron at once, but there the charge 0 lies 0.05 eV higher, so near that a negative U isn't shown. (−1/−2) isn't settled, and came out 0.79 eV above the valence-band top and 1.27 eV below the conduction-band bottom.", "Counting from the valence-band top, the study from r²SCAN's energies, in the same gap, has (+2/+1) at 0.48 eV; (+1/−1) at 0.57 eV; (−1/−2) at 0.60 eV.", "At a charge of −2, its 4 nearest P (at first 2.23 Å away) move by under 0.05 Å on average. At a charge of −1, with one unpaired electron and 40% of the atoms' spin on two P, its 4 nearest P (at first 2.23 Å away) move by under 0.05 Å on average. At a charge of +1, with one unpaired electron and 46% of the atoms' spin on two Si, one P atom nearby moves 2.2 Å, into the empty site, and then has 3 P at 2.23 to 2.31 Å. At a charge of +2, one P atom nearby moves 2.3 Å, into the empty site, and then has 3 P at 2.22 to 2.31 Å.", "At a charge of −1 a carrier has a wide orbital, which in so small a cell gains up to 0.14 eV too much by exchange with itself, so it may be bound that much less.", "At a charge of +1 and +2 it has in effect become P on Be's site beside a vacancy of P. No barrier to that change was calculated, so a plain vacancy may persist, with other levels. Only the nearest neighbours are listed, so longer bonds may be left out.", "The study in r²SCAN has these doubts, which the hybrid hasn't tested. With the Fermi level at the valence-band top, Si on Be's site and a distant vacancy of Si together cost 1.2 eV less, so there this vacancy may turn into such a pair."], "on_the_method": {"known_error": "This sort of defect wasn't checked systematically, but donors' levels deeper than 0.1 eV were 0.3 eV from measured ones on average, and anion vacancies' 0.5 eV."}}, "run_times": {"this_property": ["Our DFT code, r²SCAN single point (8 atoms, 75 k-points): 6 s on 4 vCPUs (Intel Xeon Platinum 8488C).", "Our DFT code, HSE06 single point with band energies (8 atoms, 75 k-points, bands at 3 k-points): 46 s on 16 vCPUs (AMD EPYC).", "Our DFT code, r²SCAN single point with band energies (8 atoms, 128 k-points, bands at 4 k-points): 6 s on 4 vCPUs (AMD EPYC).", "Our DFT code, r²SCAN DFPT Γ-point phonons, permittivity and Born charges with their ground state (8 atoms, 5×5×5 k-mesh, further k-points of its own for the field's response): 25 s on 16 vCPUs (AMD EPYC).", "pydefect, finite-size charge corrections, 24 runs: 2 to 3 s each on 4 vCPUs (AMD EPYC), summing to 57 s.", "Its runs, timed or not, include those on the perfect crystal, and the semilocal search for the defect's structures."]}}